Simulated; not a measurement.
{"formula": "Cd3ZnSe4", "space_group": "P-43m", "property": "point defect", "of": {"defect": "Cd on Zn's site"}, "method": {"name": "r²SCAN+rVV10 supercell at one k-point, searched from several starting structures in PBEsol, corrected for its size, and set against HSE06's band edges", "program": "VASP 6.6.1, with our DFT code for the band edges and the permittivity, and pydefect 0.10.1 for the correction", "known_error": "This sort of defect wasn't checked systematically, but donors' levels deeper than 0.1 eV were 0.4 eV from measured ones on average, and anion vacancies' 0.6 eV; formation energies were 0.5 eV off for Schottky and Frenkel pairs, nearly all in halides, and a like calculation of neutral oxygen vacancies was 0.8 eV off."}, "notes": ["Charges from +2 to −2 were calculated, in a supercell of 48 atoms whose images lie 10.4 Å apart. There, at one mean-value k-point, away from Γ, VASP relaxed 13 defect structures with PBEsol, and then, with r²SCAN+rVV10, the best at each charge that the defect held. A relaxation stops, often at its first step in the second functional, once it is predicted to gain under 4 meV more in the first or 8 meV in the second, and that gain is counted. One that runs out of steps may have up to 50 meV left. The size correction (after Kumagai and Oba) uses a static permittivity of 9.8.", "An electron that might trap itself beside it wasn't sought. Only the nearest neighbours are listed, so longer bonds may be left out.", "The remaining notes are on the crystal's structure and ground state.", "The gap in r²SCAN+rVV10 is typically 20 to 30% too narrow, by our tests."], "caution": "Some of these results are doubtful; see the notes after them.", "values": {"host_band_gap_eV": 1.7, "stable_charges": [0], "transition_levels": [], "formation_energy_with_fermi_level_at_valence_band_top_eV": {"0": -0.03}, "formation_energy_with_fermi_level_in_mid_gap_eV": -0.03, "growth_for_these_energies": {"favours_the_defect": "most", "chemical_potentials_from_elements_at_0_K_eV": {"Cd": 0.0, "Zn": -0.2}, "in_equilibrium_with": ["the phases into which the crystal would decompose, in its place", "solid CdSe from the Materials Project"]}}, "structure": {"cell": {"a": 5.984}, "sites": [["Cd", "3c", 0, 0.5, 0.5], ["Zn", "1a", 0, 0, 0], ["Se", "4e", 0.2376, 0.2376, 0.2376]], "relaxed_in": "r²SCAN+rVV10", "starting_structure": "a calculated one from the Materials Project"}, "ground_state": {"method": "r²SCAN+rVV10", "program": "our DFT code", "energy_above_hull_meV_per_atom": 9, "magnetic_order": "none"}, "notes_on_the_results": {"notes": ["Aligned by the mean electrostatic potential, HSE06's valence-band top lies 0.28 eV below r²SCAN+rVV10's, and its conduction-band bottom 0.25 eV above r²SCAN+rVV10's, whose gap is 1.16 eV with the supercell's settings. Unless it is said below, a deep level stays put while those edges move, so its depth changes by that edge's shift.", "The defect is neutral at every Fermi level, with no level in the gap.", "At a charge of 0, it has 4 Se at 2.63 Å, where Zn had 4 Se at 2.46 Å.", "These energies put the crystal 9 meV per atom above its competing phases of other formulas, which is within the functional's error, so it is taken as level with them, which narrows the chemical potentials' range or fixes them.", "With the Fermi level at the valence-band top, the formation energy is 1.24 eV at a charge of +2, 3.34 eV at −1 and 6.91 eV at −2. By these runs those charges are never stable, and in a larger cell the defect may not keep them.", "When neutral it costs about nothing, so it mixes freely with the host."]}, "run_times": {"this_property": ["Our DFT code, r²SCAN single point, 2 runs (8 atoms): 8 s (54 k-points) and 8 s (256 k-points) on 4 vCPUs (AMD EPYC).", "Our DFT code, r²SCAN single point with band energies, 3 runs (8 atoms): from 5 s (5×5×5 k-mesh, bands at 4 k-points) to 9 s (54 k-points, bands at 19 k-points) on 4 vCPUs (AMD EPYC), summing to 21 s.", "Our DFT code, HSE06 single point (8 atoms, 5×5×5 k-mesh): 32 s on 16 vCPUs (AMD EPYC).", "Our DFT code, r²SCAN DFPT Γ-point phonons, permittivity and Born charges with their ground state (8 atoms, 108 k-points, 500-point k-mesh for the density and further k-points of its own for the field's response): 44 s on 16 vCPUs (AMD EPYC).", "pydefect, finite-size charge corrections, 17 runs: 2 to 3 s each on 4 vCPUs (AMD EPYC), summing to 43 s.", "Its runs, timed or not, include those on the perfect crystal, and any on an element, but not those behind its hull of competing phases."]}}